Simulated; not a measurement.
{"formula": "BaMo2F8", "space_group": "Immm", "property": "magnetic ground state among collinear orders", "method": {"name": "r²SCAN+U (U = 2.7 eV on Mo)", "program": "dft", "known_error": "On oxides and halides with a U in our tests, it told rightly whether a magnet has a net moment or is an antiferromagnet in 158 of 184, missed measured ordered moments by 0.3 μB on average, and gave an order to 10 of 11 that really have none. Its competing phases and elements may have used any of our builds. Put on one zero, their energies agreed within 0.13 meV per atom in nine of ten, but about one magnetic run in fifty ended in another state."}, "notes": ["The moments are spins alone, and a site's is that within a sphere whose radius is about 0.4 of its atom's shortest bond. That holds only a third to three quarters of a 4d or 5d ion's spin.", "A label such as F1 counts that element's sites, in the structure's order.", "The gap in r²SCAN+U may be too narrow, but a U on Mo or W can also open a gap in a crystal that is really a metal."], "caution": "Some of these results are doubtful; see the notes after them.", "values": {"magnetic_order": "antiferromagnetic", "kind_of_order_is_decided_in_this_method": true, "net_moment_μB_per_formula_unit": 0.0, "site_moments_μB": {"Mo": [1.69, -1.69], "F1": [0.04, -0.04], "F3": [0.03, -0.03]}, "list_of_orders": [{"order": "the ground state's order (spins opposed in none of the Mo–Mo pairs at 3.37 Å, all at 4.14 Å, half at 4.81 Å and all at 6.13 Å)", "energy_meV_per_magnetic_atom": -23}, {"order": "spins opposed in none of the Mo–Mo pairs at 3.37 Å, all at 4.14 Å, half at 4.81 Å and none at 6.13 Å", "energy_meV_per_magnetic_atom": -22}, {"order": "spins opposed in all of the Mo–Mo pairs at 3.37 Å, all at 4.14 Å, half at 4.81 Å and all at 6.13 Å", "energy_meV_per_magnetic_atom": -18.7}, {"order": "spins opposed in all of the Mo–Mo pairs at 3.37 Å, all at 4.14 Å, half at 4.81 Å and none at 6.13 Å", "energy_meV_per_magnetic_atom": -18.6}, {"order": "spins opposed in all of the Mo–Mo pairs at 3.37 Å, none at 4.14 Å, all at 4.81 Å and all at 6.13 Å", "energy_meV_per_magnetic_atom": 0}]}, "structure": {"cell": {"a": 4.125, "b": 8.226, "c": 9.511}, "sites": [["Ba", "2a", 0, 0, 0], ["Mo", "4j", 0.5, 0, 0.3227], ["F", "4g", 0, 0.3431, 0], ["F", "4i", 0, 0, 0.3099], ["F", "8l", 0, 0.3472, 0.3434]], "relaxed_in": "r²SCAN+U (U = 2.7 eV on Mo)", "starting_structure": "a calculated one from the Alexandria database"}, "ground_state": {"method": "r²SCAN+U", "program": "dft", "energy_above_hull_meV_per_atom": 43}, "notes_on_the_results": {"notes": ["By their coarse meshes of k-points, the list's energies can be several meV off.", "The crystal's relaxation began in space group C2/m with 11 atoms in the primitive cell, and ended within 0.03 Å of the higher symmetry of space group Immm.", "Spins are parallel out to 3.37 Å, and opposed in all of the Mo–Mo pairs at 4.13 Å and in half at 4.80 Å. The spins form (101) layers 1.3 to 2.4 Å apart, two up and two down. The pairs that F bridges at over 140° are Mo–F–Mo at 4.13 Å (173°), all opposed.", "This is the lowest state found from 16 collinear starts. The list's distances and energies, per Mo, are from rougher runs with fewer k-points, on the structure relaxed from parallel spins. With the two compared states relaxed and with the full k-points, this state lies 25 meV per Mo below the state that parallel spins led to. Some spins of a parallel start turned over by themselves, so there is no relaxed parallel state to compare with. The list leaves out further states, from −3.8 up.", "A U works against bonds between atoms of Mo or W, and favours moments in their place. In our tests the U stretched the Mo–Mo pairs of four halides 0.6 to 0.7 Å beyond their measured lengths, which r²SCAN alone missed by 0.2 to 0.3. It stretched two other crystals' by 0.2, and left several as they were. In this crystal, atoms of Mo or W have moments, and their polyhedra share edges or faces. Not all such neighbours really bond. But if these do, their moments, their couplings and the gap may be false, and a form with shorter bonds may be more stable."]}}